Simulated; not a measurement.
{"formula": "La3SnO2", "space_group": "I4/mmm", "property": "surface energy and work function", "of": {"face": "(0 0 1)", "terminations": ["O, with 2 La at 0.65 Å beneath it as cut", "LaSn, with O at 2.41 Å beneath it as cut"]}, "method": {"name": "r²SCAN on a slab", "program": "dft", "known_error": "In our r²SCAN tests, work functions were 0.2 eV too low on average and up to 0.7 (37 faces of 16 crystals), and five elements' mean surface energies within 21% of measurement; compounds' are untested."}, "notes": ["The surface stress is rough: in our test on one face of a metal, it went from 0.8 to 1.9 N/m with the mesh and the thickness.", "The cut breaks 17.2 La–La (3.90 Å), 17.2 La–Sn (3.90 Å) and 4.3 La–O (2.41 Å) bonds per nm², for the two new faces together.", "The slab's two sides differ, so its energy and stress are their means, and any pair of numbers is in the order of the terminations.", "The slab is bare and stoichiometric. A learned potential (PET-OMat) chose its cut and starting positions, from which r²SCAN relaxed it, with its middle held. A reconstruction may have been missed, and no other thickness was tried.", "The values leave out spin–orbit coupling."], "structure": {"cell": {"a": 4.827, "c": 12.23}, "sites": [["La", "2a", 0, 0, 0], ["La", "4d", 0, 0.5, 0.25], ["Sn", "2b", 0, 0, 0.5], ["O", "4e", 0, 0, 0.1968]], "relaxed_in": "r²SCAN", "starting_structure": "a calculated one from the Alexandria database", "slab": {"atoms": 18, "thickness_A": 18.3, "surface_cell": {"a": 4.83, "b": 4.83, "gamma": 90.0}}}, "values": {"mean_surface_energy_J_per_m2": 0.79, "work_function_eV": [1.56, 3.05], "mean_tensile_surface_stress_averaged_over_directions_N_per_m": 0.6, "outer_atoms_move_out_from_slab_middle_A": [{"O": -0.15}, {"La": 0.01, "Sn": -0.31}]}, "ground_state": {"method": "r²SCAN", "program": "dft", "energy_above_hull_meV_per_atom": 16, "magnetic_order": "none"}, "notes_on_the_results": {"notes": ["Another cut of this face gives 0.87 J/m²."]}, "run_times": {"this_property": ["The learned potential PET-OMat, first guess at the structure, which DFT may not use (6 atoms): 8 s on 4 vCPUs (AMD EPYC).", "The learned potential PET-OMat, screening and relaxations of candidate slabs, 3 runs (at most 112 atoms): from 52 s (1 face) to 5.3 min (12 faces) on 16 vCPUs (AMD EPYC), summing to 7.8 min.", "r²SCAN relaxation in a fixed cell, 4 runs (cell with vacuum, 6 steps): from 30 s (18 atoms, 64 k-points) to 93 s (36 atoms, 24 k-points) on 16 vCPUs (AMD EPYC), summing to 4.7 min.", "r²SCAN single point, 7 runs: from 23 s (12 atoms, 704 k-points) to 70 s (36 atoms, 48 k-points, cell with vacuum) on 16 vCPUs (AMD EPYC), summing to 5.0 min.", "r²SCAN single point (6 atoms, 1,584 k-points): 53 s on 4 vCPUs (AMD EPYC).", "Together these used 4.7 vCPU-hours.", "These runs were for 4 cuts of its faces together."]}}